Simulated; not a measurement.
{"formula": "Ag2Cd3P10", "space_group": "R3m", "property": "point defect", "of": {"defect": "Ag vacancy", "site": ["Ag", "3a", 0, 0, 0]}, "method": {"name": "HSE06 supercell at one k-point, with the atoms held where r²SCAN left them after a search in PBEsol, and corrected for its size", "program": "VASP 6.6.1, with our DFT code for the band gap and the permittivities, and pydefect 0.10.1 for the correction"}, "notes": ["Charges from +3 to −1 were calculated, in a supercell of 60 atoms whose images lie 10.8 Å apart. There, at one mean-value k-point, away from Γ, VASP relaxed twelve defect structures with PBEsol, and then, with r²SCAN, the best at each charge that the defect held. A relaxation stops, often at its first step in the second functional, once it is predicted to gain under 4 meV more in the first or 8 meV in the second, and that gain is counted. One that runs out of steps may have up to 50 meV left. The size correction (after Kumagai and Oba) uses a static permittivity of 12.7 to 12.9 by axis. Of two sites it is on the one that is lowest at a charge of +1, by 0.31 eV in PBEsol. Its other charges were started only there, and on another site its levels may differ.", "The remaining notes are on the crystal's structure and ground state.", "The gap in r²SCAN is typically 20 to 30% too narrow, by our tests."], "caution": "Some of these results are doubtful; see the notes after them.", "values": {"host_band_gap_eV": 1.53, "stable_charges": [1, -1], "further_charges_may_be_stable": true, "transition_levels": [{"charges": "+1/-1", "above_valence_band_eV": 0.44, "below_conduction_band_eV": 1.09}]}, "structure": {"cell": {"a": 7.642, "c": 18.471}, "sites": [["Ag", "3a", 0, 0, 0], ["Ag", "3a", 0, 0, 0.4004], ["Cd", "9b", 0.1288, 0.8712, 0.8713], ["P", "3a", 0, 0, 0.5343], ["P", "9b", 0.1598, 0.8402, 0.7293], ["P", "9b", 0.1773, 0.8227, 0.2408], ["P", "9b", 0.1782, 0.8218, 0.3592]], "relaxed_in": "r²SCAN", "starting_structure": "a guess, made by putting other elements into another crystal's structure, and relaxing or resizing it with learned potentials"}, "ground_state": {"method": "r²SCAN", "program": "our DFT code", "energy_above_hull_meV_per_atom": 0, "magnetic_order": "none"}, "notes_on_the_results": {"notes": ["VASP then ran HSE06 on two of the defect's structures and on the perfect cell, with the atoms held. Those are the states that were stable in r²SCAN or might become so, and the hybrid hasn't tested any other charge. The valence-band top is the perfect cell's highest level, moved by r²SCAN's step from its k-point to the true top, and the gap of 1.5 eV is HSE06's by our DFT code.", "As the Fermi level rises through the gap, the defect's charge seems to go from +1 to −1. (+1/−1) lies 0.44 eV above the valence-band top and 1.09 eV below the conduction-band bottom. It takes more than one electron at once (negative U), and there the charge 0 lies 0.40 eV higher by a hydrogen-like estimate.", "Counting from the valence-band top, the study from r²SCAN's energies, in the same gap, has (+1/−1) at 0.36 eV.", "At a charge of +1, its 3 nearest P (at first 2.57 Å away) move about 0.1 Å inwards, and its 3 nearest Cd (at first 2.92 Å away) move about 0.6 Å outwards. At a charge of −1, its 3 nearest P (at first 2.57 Å away) move about 0.05 Å inwards, and its 3 nearest Cd (at first 2.92 Å away) move by under 0.05 Å on average.", "The study in r²SCAN has these doubts, which the hybrid hasn't tested. A separate search, for the crystal's doping limits, found this defect lower, with a formation energy at the valence-band top of 1.66 eV at a charge of −1, though perhaps on another site. So a stable charge or a level may be missing or wrong here."], "on_the_method": {"known_error": "This sort of defect wasn't checked systematically, but donors' levels deeper than 0.1 eV were 0.3 eV from measured ones on average, and anion vacancies' 0.5 eV."}}, "run_times": {"this_property": ["Our DFT code, r²SCAN single point (15 atoms, 3×3×3 k-mesh): 4 s on 4 vCPUs (AMD EPYC).", "Our DFT code, HSE06 single point with band energies (15 atoms, 4×4×4 k-mesh, bands at 1 k-point): 99 s on 16 vCPUs (Intel Xeon).", "Our DFT code, r²SCAN single point with band energies (15 atoms, 4×4×4 k-mesh, bands at 4 k-points): 8 s on 4 vCPUs (AMD EPYC).", "Our DFT code, r²SCAN DFPT Γ-point phonons, permittivity and Born charges with their ground state (15 atoms, 4×4×4 k-mesh, further k-points of its own for the field's response): 64 s on 16 vCPUs (Intel Xeon).", "pydefect, finite-size charge corrections, 13 runs: 2 to 3 s each on 4 vCPUs, summing to 27 s.", "Its runs, timed or not, include those on the perfect crystal, and the semilocal search for the defect's structures."]}}